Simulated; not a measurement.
{"series": "Core levels after adsorption of the hydrides of Si, P, S and Cl on bare amorphous Al₂O₃", "what_changes": "the element", "about": "These values are gathered from the members' own records, and the series may have further members that aren't given here. A pair of members is compared in the methods that have both. The methods disagree on it if two put it in opposite orders, each by more than any stated margin, and it's otherwise too close to tell if one is within that margin. Signs are counted likewise. A percentage is null where the mean size is within the margin. Agreement between methods doesn't show that they're right.", "quantities": [{"quantity": "shift of the named atom's line from the free molecule's, in eV", "methods_and_checks": ["Plane-wave PAW DFT in VASP 6.6.1, as the difference of total energies with and without a core hole, corrected on a surface for the hole's periodic images. Each functional takes the same structure, which r²SCAN+rVV10 in our DFT code relaxed, mostly from a learned potential's proposal. Each element's binding energies are tied to one measured line, so the functionals' agreement on their size shows little, and it's their changes between members that test them. The runs have a frozen core, and on our test molecules r²SCAN's 2p shifts of Al, Si, P and S were on average 6 to 7% larger than all-electron PySCF's, by up to 0.6 eV, and some metals' were off by as large a share or more. A small shift whose initial- and final-state parts nearly cancel can be off by a larger one. A member with unlike atoms of an element gives the sort that its note names. Unless the quantity names an element, that atom can be of another element from one member to the next, as the one that binds comes first. Outside metals each face has its own zero, its vacuum level, so a change of binding energy between faces includes that of their potentials, and spectra wouldn't show it as it stands. Members can differ in their site and coverage, and their own records have the known errors."], "members": [{"member": "PH3", "note": "2p3/2 of P in PH3, bonded to 3 H, and to Al of the surface; counted from free PH3's P bonded to 3 H; its sort is unchecked against measurements", "r²SCAN": 0.93, "HSE06": 0.98, "PBEsol": 0.8}, {"member": "H2S", "note": "2p3/2 of S in H2S, bonded to 2 H, and to Al of the surface; counted from free H2S's S bonded to 2 H; its sort is unchecked against measurements", "r²SCAN": 0.39, "HSE06": 0.46, "PBEsol": 0.25}], "agreement": {"margin": 0.1, "all methods": {"on_each_member's_sign": {"agree": 2, "disagree": 0}, "on_each_pair's_order": {"agree": 1, "disagree": 0}}, "HSE06 against r²SCAN": {"on_each_member's_sign": {"agree": 2, "disagree": 0}, "on_each_pair's_order": {"agree": 1, "disagree": 0}, "mean_difference": 0.06, "mean_absolute_difference_as_percent_of_the_mean_size": 9.1, "mean_absolute_difference_in_changes_between_members_as_percent_of_their_mean_size": 3.7}, "PBEsol against r²SCAN": {"on_each_member's_sign": {"agree": 2, "disagree": 0}, "on_each_pair's_order": {"agree": 1, "disagree": 0}, "mean_difference": -0.135, "mean_absolute_difference_as_percent_of_the_mean_size": 20.5, "mean_absolute_difference_in_changes_between_members_as_percent_of_their_mean_size": 1.9}}}, {"quantity": "shift from the substrate's own line, of a surface atom that the species has changed, in eV", "methods_and_checks": ["Plane-wave PAW DFT in VASP 6.6.1, as the difference of total energies with and without a core hole, corrected on a surface for the hole's periodic images. Each functional takes the same structure, which r²SCAN+rVV10 in our DFT code relaxed, mostly from a learned potential's proposal. Each element's binding energies are tied to one measured line, so the functionals' agreement on their size shows little, and it's their changes between members that test them. The runs have a frozen core, and on our test molecules r²SCAN's 2p shifts of Al, Si, P and S were on average 6 to 7% larger than all-electron PySCF's, by up to 0.6 eV, and some metals' were off by as large a share or more. A small shift whose initial- and final-state parts nearly cancel can be off by a larger one. A member with unlike atoms of an element gives the sort that its note names. Unless the quantity names an element, that atom can be of another element from one member to the next, as the one that binds comes first. Outside metals each face has its own zero, its vacuum level, so a change of binding energy between faces includes that of their potentials, and spectra wouldn't show it as it stands. Members can differ in their site and coverage, and their own records have the known errors."], "members": [{"member": "PH3", "note": "2p3/2 of surface Al bonded to 4 O, and to P of the species; its sort is unchecked against measurements", "r²SCAN": 0.21, "HSE06": 0.22, "PBEsol": 0.22}, {"member": "H2S", "note": "2p3/2 of surface Al bonded to 3 O, and to S of the species; its sort is unchecked against measurements", "r²SCAN": -0.56, "HSE06": -0.53, "PBEsol": -0.48}], "agreement": {"margin": 0.1, "all methods": {"on_each_member's_sign": {"agree": 2, "disagree": 0}, "on_each_pair's_order": {"agree": 1, "disagree": 0}}, "HSE06 against r²SCAN": {"on_each_member's_sign": {"agree": 2, "disagree": 0}, "on_each_pair's_order": {"agree": 1, "disagree": 0}, "mean_difference": 0.02, "mean_absolute_difference_as_percent_of_the_mean_size": 5.2, "mean_absolute_difference_in_changes_between_members_as_percent_of_their_mean_size": 2.6}, "PBEsol against r²SCAN": {"on_each_member's_sign": {"agree": 2, "disagree": 0}, "on_each_pair's_order": {"agree": 1, "disagree": 0}, "mean_difference": 0.045, "mean_absolute_difference_as_percent_of_the_mean_size": 11.7, "mean_absolute_difference_in_changes_between_members_as_percent_of_their_mean_size": 9.1}}}]}